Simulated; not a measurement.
{"formula": "TiNiRuZn", "space_group": "Pmmm", "property": "electric field gradients and quadrupole couplings", "method": {"name": "r²SCAN", "program": "our DFT code", "known_error": "In our tests on 74 crystals, 83 quadrupole couplings of various elements lay typically 10% from the measured ones, and within 25% four times in five, though small ones can be far off."}, "notes": ["The gradients are for atoms at rest. Vzz is the tensor's principal value of largest size. A coupling is the size of eQVzz/h, for the isotope's tabulated quadrupole moment Q (Stone, IAEA, INDC(NDS)-0833, 2021).", "The gradient at Ni is less sure than the known error says. In our repeats of gradients over 0.3 × 10²¹ V/m² that passed our other checks, our DFT code's and VASP's sizes differed by over a quarter at 17 of 48 sites of Ni and 12 of 44 of Ir, against 4% of all others."], "caution": "Some of these results are doubtful; see the notes after them.", "values": {"sites": {"Ti": {"Vzz_1e21_V_per_m2": 1.82, "asymmetry": 0.46, "isotope": "49Ti", "quadrupole_coupling_size_MHz": 10.9, "highest_NQR_line_MHz": 2.28}, "Ni": {"Vzz_1e21_V_per_m2": -2.8, "asymmetry": 0.93, "isotope": "61Ni", "quadrupole_coupling_size_MHz": 11.0, "highest_NQR_line_MHz": 6.23}, "Ru": {"Vzz_1e21_V_per_m2": -10.0, "asymmetry": 0.7, "isotope": "101Ru", "quadrupole_coupling_size_MHz": 111, "highest_NQR_line_MHz": 31.0}, "Zn": {"Vzz_1e21_V_per_m2": -3.0, "asymmetry": 0.57, "Vzz_axis": "along c", "isotope": "67Zn", "quadrupole_coupling_size_MHz": 8.86, "highest_NQR_line_MHz": 2.52}}}, "structure": {"cell": {"a": 3.205, "b": 3.924, "c": 4.135}, "sites": [["Ti", "1a", 0, 0, 0], ["Ni", "1d", 0.5, 0, 0.5], ["Ru", "1f", 0.5, 0.5, 0], ["Zn", "1g", 0, 0.5, 0.5]], "relaxed_in": "r²SCAN", "starting_structure": "a calculated one from the Alexandria database"}, "ground_state": {"method": "r²SCAN", "program": "our DFT code", "energy_above_hull_meV_per_atom": 78, "magnetic_order": "none"}, "notes_on_the_results": {"notes": ["At Ti, Ni and Ru, a coarser mesh of k-points may change the gradient by up to a quarter, or by 0.04 × 10²¹ V/m² where it is small.", "Where the asymmetry is near 1, Vzz's sign and axis say little."]}, "run_times": {"this_property": ["Our DFT code, r²SCAN single point with electric field gradients, 2 runs (4 atoms): 12 s (7,560 k-points) and 21 s (19,000 k-points) on 16 vCPUs (AMD EPYC)."]}}